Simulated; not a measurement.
{"material": "amorphous Si₇₀Na₃₀ oxide", "family": "silicate glasses and oxynitrides", "design": {"base": "Si", "second": "Na", "second_percent": 30, "third": null, "third_percent": 0, "fourth": null, "fourth_percent": 0, "nitrogen": 0}, "nominal_atomic_percent": {"Na": 11.76, "O": 60.78, "Si": 27.45}, "method": "One cell of this glass, which learned potentials quenched from the melt and DFT then relaxed. One cell's values scatter about the glass's. Springs kept the hot anions from pairing. So fast a quench leaves more disorder than a real glass has, and the composition may really crystallise or unmix. VASP then calculated the cells in r²SCAN+rVV10 at one k-point, without spin. A cell counts as relaxed if no force is over 0.15 eV/Å. A learned potential proposes how the ions follow a strain or a field, and directions in which it slides are pinned. That can leave one cell's modulus a fifth too high. The moduli are Voigt's averages, an upper bound. Neighbours are counted within 1.32 times the cation's usual distance to its three nearest anions, and their means are over the cations. The mean bond length averages each kind of bond's median. The formation energy is from the elements' crystals and molecules, whose runs had their own cutoff and k-meshes, with no correction. The electrons' responses are plain r²SCAN's. The spectrum is of independent electrons on a finer mesh, with the empty bands raised by HSE06's shift. Tauc's line is fitted where α is 30,000 to 200,000 per cm, and no gap is given where it ends well below the cells' lowest transitions. The index is at 633 nm, from ε∞ in a finite field, with that spectrum's dispersion.", "check_against_measurements": {"summary": "Against measurements on dense films and bulk glasses of oxides and oxynitrides, this method's mean error, and its root-mean-square error in a change, were: density 1% low and 5% (45 cases); Young's modulus 18% low and 21% (29 cases); index 1% high and 3% (34 cases); dielectric constant κ 3% low and 37% (76 cases); Tauc gap 13% low and 23% (31 cases, and 1 with no value). Over amorphous materials of all sorts, they were 1% high and 2% for 50 bond lengths, and 1% high and 13% for 53 coordination numbers. No formation energy or thermal conductivity was compared.", "properties": {"density": {"bar": "met", "least_change_taken_as_resolved": "12%"}, "Young's modulus": {"bar": "missed, with an error in a change of 21% (23% among films), against a bar of 11% and 64% for predicting no change", "least_change_taken_as_resolved": "26%"}, "refractive index": {"bar": "missed, with an error in a change of 4.1% among films, against a bar of 3.5% and 19% for predicting no change", "least_change_taken_as_resolved": "7%"}, "dielectric constant κ": {"bar": "missed, with an error in a change of 37% (45% among films), against a bar of 15% and 90% for predicting no change", "least_change_taken_as_resolved": "57%"}, "Tauc gap": {"bar": "missed, with an error in a change of 23%, against a bar of 9% and 39% for predicting no change", "least_change_taken_as_resolved": "26%"}, "mean bond length": {"bar": "missed, with an error in a change of 2.7% among films, against a bar of 2% and 22% for predicting no change", "least_change_taken_as_resolved": "4%"}, "mean coordination number": {"bar": "missed, with an error in a change of 13% (15% among films), against a bar of 10% and 69% for predicting no change", "least_change_taken_as_resolved": "17%"}}}, "atoms_in_the_cell": {"Na": 12, "O": 62, "Si": 28}, "density_g_per_cm3": 2.376, "youngs_modulus_gpa": 47.172, "mean_coordination": 4.225, "mean_bond_length_angstrom": 1.897, "formation_energy_ev_per_atom": -2.817, "static_dielectric_constant": 5.372, "refractive_index": 1.492, "tauc_gap_ev": 5.797, "bulk_modulus_gpa": 25.219, "shear_modulus_gpa": 19.85, "electronic_dielectric_constant": 2.2, "hse06_gap_between_levels_at_gamma_ev": 5.062, "failures": [], "structure_from_the_learned_potential": {"cubic_cell_side_angstrom": 11.382, "positions_angstrom": {"Na": [[1.874, 5.959, 5.291], [6.333, 5.782, 3.632], [3.96, 8.696, 8.291], [4.132, 10.931, 4.357], [1.333, 1.555, 7.102], [11.082, 7.945, 10.845], [1.461, 9.979, 9.507], [1.415, 1.509, 3.434], [8.317, 5.996, 0.901], [7.045, 8.708, 5.415], [1.888, 5.34, 8.468], [2.635, 0.063, 0.126]], "O": [[3.708, 2.948, 4.984], [9.545, 9.792, 10.779], [5.383, 10.923, 1.426], [3.23, 6.831, 0.407], [7.277, 0.511, 7.669], [9.817, 10.791, 1.79], [9.541, 0.635, 8.926], [9.708, 7.574, 1.341], [6.09, 1.982, 0.731], [9.49, 5.623, 5.509], [0.479, 8.447, 2.746], [6.18, 3.6, 4.277], [8.139, 5.196, 9.912], [2.045, 0.188, 5.258], [8.703, 3.342, 8.191], [2.471, 6.77, 2.927], [8.322, 2.459, 5.329], [2.487, 7.135, 7.22], [10.374, 1.05, 4.499], [0.671, 6.542, 1.021], [2.339, 0.541, 8.949], [1.401, 9.489, 6.892], [4.184, 3.54, 11.301], [10.345, 3.652, 4.069], [6.973, 4.39, 6.589], [2.212, 4.528, 1.321], [8.78, 10.302, 4.12], [10.625, 2.611, 6.544], [10.919, 6.101, 3.359], [6.413, 3.245, 9.8], [8.916, 6.769, 7.79], [3.485, 9.246, 10.53], [2.378, 9.092, 4.41], [4.679, 0.054, 7.678], [8.287, 9.708, 8.526], [5.303, 8.331, 0.908], [10.657, 0.886, 11.234], [7.928, 7.678, 10.048], [7.443, 9.436, 2.028], [3.706, 2.462, 7.711], [5.907, 1.908, 6.158], [6.349, 6.299, 8.244], [2.731, 1.907, 1.581], [7.557, 0.618, 2.443], [9.503, 10.936, 6.541], [8.849, 2.666, 10.628], [6.92, 9.934, 10.865], [5.14, 1.425, 3.222], [0.6, 7.977, 8.936], [4.474, 4.831, 6.81], [11.302, 10.028, 4.843], [6.012, 10.636, 5.582], [4.647, 1.32, 9.965], [0.625, 10.079, 0.242], [1.947, 4.011, 6.593], [11.038, 2.713, 9.168], [10.781, 4.977, 7.772], [6.008, 6.736, 5.633], [2.966, 9.077, 1.812], [8.388, 5.281, 3.057], [11.303, 7.235, 6.493], [4.337, 3.841, 2.537]], "Si": [[1.132, 7.932, 7.456], [2.179, 6.117, 1.413], [9.997, 10.912, 5.007], [3.768, 1.076, 8.588], [3.693, 8.413, 0.456], [3.321, 3.339, 1.315], [7.806, 6.491, 8.935], [6.885, 3.086, 5.663], [8.188, 9.289, 10.085], [8.662, 11.155, 7.895], [9.898, 2.492, 5.078], [10.577, 10.686, 0.348], [6.249, 9.626, 0.93], [10.13, 6.201, 6.867], [10.041, 1.709, 10.028], [10.306, 3.442, 7.895], [10.99, 7.198, 2.136], [9.687, 5.191, 3.923], [1.461, 10.108, 5.388], [5.967, 0.35, 6.703], [2.067, 8.395, 2.98], [6.046, 0.935, 1.952], [4.79, 2.93, 3.785], [3.457, 3.569, 6.533], [7.967, 3.595, 9.623], [8.429, 10.622, 2.565], [5.326, 2.521, 10.776], [5.903, 5.64, 6.755]]}}, "structure_relaxed_by_dft": {"cubic_cell_side_angstrom": 11.281, "positions_angstrom": {"Na": [[1.72, 5.727, 5.113], [6.097, 5.805, 3.569], [3.977, 8.531, 8.051], [4.186, 10.766, 4.221], [1.278, 1.511, 7.164], [10.966, 7.804, 10.655], [1.546, 9.747, 9.398], [1.544, 1.632, 3.587], [8.039, 6.217, 0.915], [7.067, 8.574, 5.364], [1.862, 5.373, 8.411], [2.596, 0.031, 0.129]], "O": [[3.589, 2.972, 4.932], [9.503, 9.719, 10.621], [5.323, 10.792, 1.513], [3.237, 6.694, 0.378], [7.227, 0.587, 7.559], [9.775, 10.675, 1.75], [9.461, 0.661, 8.869], [9.628, 7.617, 1.295], [6.069, 1.939, 0.755], [9.301, 5.617, 5.451], [0.511, 8.402, 2.746], [6.082, 3.658, 4.297], [8.036, 5.185, 9.865], [2.165, 0.236, 5.299], [8.657, 3.343, 8.137], [2.466, 6.684, 2.904], [8.197, 2.439, 5.309], [2.426, 6.978, 6.87], [10.264, 1.068, 4.414], [0.66, 6.503, 0.998], [2.307, 0.464, 8.931], [1.466, 9.397, 6.86], [4.144, 3.475, 11.186], [10.141, 3.672, 3.973], [6.848, 4.343, 6.646], [2.139, 4.443, 1.302], [8.781, 10.134, 4.1], [10.529, 2.632, 6.439], [10.765, 6.098, 3.324], [6.391, 3.175, 9.726], [8.746, 6.758, 7.738], [3.551, 9.075, 10.342], [2.457, 9.069, 4.346], [4.647, 11.255, 7.612], [8.159, 9.658, 8.43], [5.321, 8.194, 0.88], [10.689, 0.864, 11.12], [7.785, 7.66, 10.003], [7.402, 9.297, 2.046], [3.646, 2.375, 7.667], [5.769, 1.876, 6.065], [6.181, 6.281, 8.244], [2.728, 1.842, 1.608], [7.53, 0.579, 2.476], [9.486, 10.865, 6.501], [8.862, 2.686, 10.579], [6.881, 9.951, 10.819], [5.12, 1.439, 3.247], [0.764, 7.703, 8.819], [4.347, 4.766, 6.836], [0.03, 10.002, 4.81], [6.013, 10.499, 5.511], [4.637, 1.231, 9.898], [0.677, 9.884, 0.199], [1.823, 3.897, 6.6], [11.016, 2.707, 9.048], [10.669, 5.009, 7.678], [5.874, 6.679, 5.625], [2.995, 8.954, 1.744], [8.189, 5.369, 3.002], [11.072, 7.3, 6.398], [4.293, 3.834, 2.506]], "Si": [[1.138, 7.807, 7.284], [2.153, 6.035, 1.388], [9.97, 10.828, 4.965], [3.734, 0.985, 8.536], [3.718, 8.271, 0.394], [3.281, 3.282, 1.3], [7.657, 6.465, 8.899], [6.771, 3.075, 5.664], [8.101, 9.262, 9.998], [8.592, 11.102, 7.818], [9.762, 2.499, 4.998], [10.556, 10.556, 0.32], [6.209, 9.531, 0.959], [9.956, 6.211, 6.795], [10.033, 1.717, 9.954], [10.25, 3.456, 7.803], [10.887, 7.195, 2.103], [9.495, 5.216, 3.854], [1.561, 10.058, 5.371], [5.906, 0.327, 6.622], [2.101, 8.324, 2.947], [6.02, 0.915, 1.992], [4.724, 2.941, 3.78], [3.349, 3.5, 6.523], [7.935, 3.576, 9.578], [8.409, 10.48, 2.554], [5.3, 2.451, 10.69], [5.763, 5.59, 6.756]]}}, "run_times": ["melt and quench on the learned potential PET-MAD-S 1.6 (with VASP's single points, to correct its pressure), 6 runs (102 atoms): 3,585 to 5,004 s each on 4 vCPUs (AMD EPYC, Intel Xeon).", "r²SCAN+rVV10 relaxation in VASP, 6 runs (102 atoms): 638 to 1,547 s each on 16 vCPUs (AMD EPYC, Intel Xeon).", "r²SCAN response to a field in VASP, 4 runs (102 atoms): 1,734 to 2,441 s each on 16 vCPUs (AMD EPYC).", "r²SCAN response to a field in VASP (again, by damped steps, as the Born charges had missed their sum rule), 2 runs (102 atoms): 2,360 to 3,085 s each on 16 vCPUs (AMD EPYC).", "r²SCAN+rVV10 force constants in VASP, 4 runs (102 atoms): 870 to 1,623 s each on 16 vCPUs (AMD EPYC, Intel Xeon).", "r²SCAN+rVV10 elastic constants in VASP, 6 runs (102 atoms): 1,484 to 4,879 s each on 16 vCPUs (AMD EPYC, Intel Xeon).", "HSE06 levels in VASP, 4 runs (102 atoms): 142 to 155 s each on 16 vCPUs (AMD EPYC, Intel Xeon).", "r²SCAN optical spectrum in VASP, 4 runs (102 atoms): 562 to 1,079 s each on 16 vCPUs (AMD EPYC)."]}